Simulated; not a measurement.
{"material": "K₀.₅Na₀.₅NbO₃/LaAl₀.₇₅Sc₀.₂₅O₃ on LSAT(001)", "family": "junctions of perovskite oxides", "design": {"substrate": "LSAT", "face": "001", "first": "K0.5Na0.5NbO3", "second": "LaAl0.75Sc0.25O3"}, "junction": "K₀.₅Na₀.₅NbO₃/LaAl₀.₇₅Sc₀.₂₅O₃ on LSAT(001)", "structure": "perovskite", "substrate": "LSAT", "face": "(001)", "method": {"program": "dft", "version": "0.2.0 for most permittivities and relaxations of superlattices", "settings": "PAW at 520 eV. Each layer is relaxed in r²SCAN as a strained bulk crystal. Its band edges are those of a dielectric-dependent hybrid, which is PBE0 with its share of exact exchange set once to the inverse of the layer's electronic permittivity in r²SCAN. r²SCAN adds the shifts from a finer k-mesh and from spin–orbit coupling. The potentials at the atoms of an r²SCAN superlattice line up the two layers, whose middles are held while the interfaces relax, and the barriers are the mean of its two interfaces'."}, "check_against_measurements": {"summary": "The barrier for holes was compared with five measured junctions (Schafranek et al., 2011; Treske et al., 2015; Baniecki et al., 2017; Kim et al., 2019; Hoffmann et al., 2026), which are too few for a verdict. Two of the five are photoemission values that their authors think 0.3 and 0.4 eV too small, and two more junctions were left out since laboratories disagree. Its mean error was 0.58 eV in a value, more than the measured values' mean size of 0.34 eV, and 0.43 eV in a change between two junctions, which beats predicting no change (0.73 eV) only through one of the five. Two barriers calculated as 1.1 eV were measured as 0.16 and 0.30 eV, and one calculated as −0.54 eV as 0.15 eV. HSE06, which hadn't been chosen beforehand, did better on the same five, with 0.37 eV in a value and 0.16 eV in a change. The barrier for electrons did worse than predicting no change, with a mean error of 1.2 eV on six junctions, whose values were derived from valence offsets and gaps, or from tunnelling fits that their authors call underestimates (Kim et al., 2017 and 2019; Cho et al., 2021). Alloys and the gaps are unchecked.", "properties": {"barrier for holes": {"bar": "missed, with too few cases, an error in a change of 0.43 eV, against a bar of 0.35 and 0.73 for predicting no change, and an error in a value of 0.58 eV, against a bar of 0.17", "least_change_taken_as_resolved": "0.75 eV"}}, "failed": {"barrier for electrons": "an error in a change of 0.83 eV, against a bar of 0.13 and 0.27 for predicting no change"}}, "warnings": "An alloy is one small ordered cell, the interfaces are undoped, and the atoms don't vibrate. Whether a layer could be grown, or would relax its strain, separate or take another structure, is untested. Each bulk layer keeps a centre of inversion, so a ferroelectric is calculated unpolarised. The superlattice's free planes can polarise. In five junctions with a titanate, barring their moves in the plane changed the r²SCAN line-up by up to 0.05 eV. Relaxed in the DFT code's r²SCAN, eleven alloys' lattice constants lay from 0.1% below to 0.8% above the interpolated ones, so an alloy's strains can be out by that much. Two B cations in equal amounts are in rock-salt order, whose gap may be far from a random alloy's. The layers share an AO plane at one interface and a BO₂ plane at the other, and the barriers are the mean of the two. Those planes leave no charge even where the cations' valences differ, so any electron gas is left out.", "definitions": "The barrier for electrons is the second layer's conduction edge less the first's, and that for holes is the first's valence edge less the second's. Of the four methods, the last is the result, and the only one that the check against measurements speaks of. The substrate only sets the lattice in the plane. Strain is positive under tension, against a lattice that in an alloy is interpolated linearly between calculated ones.", "barriers_from_the_first_layer_into_the_second_eV": {"r²SCAN": {"electrons": 2.578, "holes": -0.28}, "HSE06": {"electrons": 2.585, "holes": -0.227}, "dielectric-dependent hybrid": {"electrons": 2.691, "holes": 0.027}, "that hybrid with spin–orbit coupling": {"electrons": 2.733, "holes": 0.01}}, "calculated_alignment": "between straddling and staggered, as one barrier is under 0.1 eV", "layers": [{"material": "K₀.₅Na₀.₅NbO₃", "is_an_ordered_model_of_an_alloy": true, "strains_along_the_cell_vectors_in_the_plane_percent": [-1.96, -1.96], "principal_strains_in_the_plane_percent": [-1.96, -1.96], "strain_along_the_growth_percent": 1.98, "mean_bonds_A": {"Nb–O": 1.974}, "mean_B_O_B_angles_degrees": {"in the plane": 161.8, "across the plane": 180.0}, "electronic_permittivity_r2scan": 5.59, "share_of_exact_exchange": 0.179, "orbitals_of_the_edges_r2scan": {"valence": {"O 2p": 0.999}, "conduction": {"O 2p": 0.037, "Nb 4d": 0.963}}, "gap_eV": {"r²SCAN": 2.194, "HSE06": 3.081, "dielectric-dependent hybrid": 3.229, "that hybrid with spin–orbit coupling": 3.191}, "structure_before_relaxing_A": {"symbols": ["O", "O", "O", "O", "O", "O", "O", "O", "O", "O", "O", "O", "Nb", "Nb", "Nb", "Nb", "K", "Na", "K", "Na"], "cell": [[5.463, 0.0, 0.0], [0.0, 5.463, 0.0], [0.0, 0.0, 7.973962]], "positions": [[1.229175, 1.502325, -0.199349], [3.960675, 1.229175, 0.199349], [1.502325, 4.233825, -0.199349], [4.233825, 3.960675, 0.199349], [0.27315, 0.0, 1.993491], [2.45835, 2.7315, 1.993491], [1.502325, 1.229175, 4.18633], [4.233825, 1.502325, 3.787632], [1.229175, 3.960675, 4.18633], [3.960675, 4.233825, 3.787632], [-0.27315, 0.0, 5.980472], [3.00465, 2.7315, 5.980472], [0.0, 0.0, 0.0], [2.7315, 2.7315, 0.0], [0.0, 0.0, 3.986981], [2.7315, 2.7315, 3.986981], [2.7315, 0.0, 1.993491], [0.0, 2.7315, 1.993491], [2.7315, 0.0, 5.980472], [0.0, 2.7315, 5.980472]]}, "structure_after_relaxing_A": {"symbols": ["O", "O", "O", "O", "O", "O", "O", "O", "O", "O", "O", "O", "Nb", "Nb", "Nb", "Nb", "K", "Na", "K", "Na"], "cell": [[5.463, 0.0, 0.0], [0.0, 5.463, 0.0], [0.0, 0.000356, 8.035832]], "positions": [[1.130834, 1.601019, 8.035334], [3.895136, 1.163624, 0.000447], [1.567864, 4.299732, 8.035385], [4.332166, 3.862337, 0.000498], [0.000522, 8.9e-05, 2.008958], [2.730887, 2.731589, 2.008958], [1.567864, 1.163801, 4.018363], [4.332166, 1.600841, 4.017418], [1.130834, 3.862515, 4.018415], [3.895136, 4.299554, 4.017469], [5.462478, 0.000267, 6.026874], [2.732113, 2.731767, 6.026874], [-0.0, 0.0, -0.0], [2.7315, 2.7315, -0.0], [-0.0, 0.000178, 4.017916], [2.7315, 2.731678, 4.017916], [2.731384, 8.9e-05, 2.008958], [0.00061, 2.731589, 2.008958], [2.731616, 0.000267, 6.026874], [-0.00061, 2.731767, 6.026874]]}}, {"material": "LaAl₀.₇₅Sc₀.₂₅O₃", "is_an_ordered_model_of_an_alloy": true, "strains_along_the_cell_vectors_in_the_plane_percent": [0.15, 0.15], "principal_strains_in_the_plane_percent": [0.15, 0.15], "strain_along_the_growth_percent": 0.17, "mean_bonds_A": {"Al–O": 1.92, "Sc–O": 2.055}, "mean_B_O_B_angles_degrees": {"in the plane": 162.6, "across the plane": 165.6}, "electronic_permittivity_r2scan": 4.49, "share_of_exact_exchange": 0.223, "orbitals_of_the_edges_r2scan": {"valence": {"O 2p": 0.931, "La 5p": 0.009, "La 5d": 0.047, "La 4f": 0.009}, "conduction": {"O 2s": 0.048, "O 2p": 0.044, "Sc 3d": 0.005, "La 5d": 0.797, "La 4f": 0.104}}, "gap_eV": {"r²SCAN": 4.492, "HSE06": 5.44, "dielectric-dependent hybrid": 5.948, "that hybrid with spin–orbit coupling": 5.935}, "structure_before_relaxing_A": {"symbols": ["O", "O", "O", "O", "O", "O", "O", "O", "O", "O", "O", "O", "Al", "Al", "Al", "Sc", "La", "La", "La", "La"], "cell": [[5.463, 0.0, 0.0], [0.0, 5.463, 0.0], [0.0, 0.0, 7.708219]], "positions": [[1.229175, 1.502325, -0.192694], [3.960675, 1.229175, 0.192694], [1.502325, 4.233825, -0.192694], [4.233825, 3.960675, 0.192694], [0.273166, 0.0, 1.927055], [2.458334, 2.7315, 1.927055], [1.229175, 1.502325, 4.046804], [3.960675, 1.229175, 3.661416], [1.502325, 4.233825, 4.046804], [4.233825, 3.960675, 3.661416], [-0.273166, 0.0, 5.781164], [3.004666, 2.7315, 5.781164], [0.0, 0.0, 0.0], [2.7315, 2.7315, 0.0], [0.0, 0.0, 3.85411], [2.7315, 2.7315, 3.85411], [2.7315, 0.0, 1.927055], [0.0, 2.7315, 1.927055], [2.7315, 0.0, 5.781164], [0.0, 2.7315, 5.781164]]}, "structure_after_relaxing_A": {"symbols": ["O", "O", "O", "O", "O", "O", "O", "O", "O", "O", "O", "O", "Al", "Al", "Al", "Sc", "La", "La", "La", "La"], "cell": [[5.463, 0.0, 0.0], [0.0, 5.463, 0.0], [-0.00637, 0.053313, 7.727841]], "positions": [[1.437124, 1.330673, 7.507235], [4.188227, 1.447317, 0.083023], [1.268403, 4.068996, 7.644817], [4.019506, 4.18564, 0.220606], [0.222323, 0.124681, 1.903085], [2.514443, 2.644051, 1.830803], [1.048915, 1.580626, 4.073008], [3.903833, 1.074543, 3.768914], [1.552797, 4.44177, 3.958927], [4.407715, 3.935687, 3.654833], [5.234307, -0.071368, 5.824755], [2.942187, 2.872262, 5.897038], [0.0, -0.0, 0.0], [2.7315, 2.7315, -0.0], [-0.003185, 0.026656, 3.86392], [2.728315, 2.758156, 3.86392], [2.725228, 0.006, 1.88814], [0.00903, 2.709864, 1.871161], [2.731402, 0.047313, 5.839701], [-0.0154, 2.806449, 5.85668]]}}], "superlattice": {"thicknesses_A": {"K₀.₅Na₀.₅NbO₃": 22.1, "LaAl₀.₇₅Sc₀.₂₅O₃": 25.1}, "atoms_held": [1, 3, 6, 8, 11, 14, 17, 20, 23, 26, 29, 31, 34, 36, 39, 42, 45, 48, 51, 53, 56, 59, 63, 66, 70, 73, 76, 79, 82, 85, 89, 92, 95, 98, 102, 105, 108, 111, 115, 118], "structure_before_relaxing_A": {"symbols": ["O", "O", "O", "O", "O", "O", "O", "O", "O", "O", "O", "O", "O", "O", "O", "O", "O", "O", "O", "O", "O", "O", "O", "O", "O", "O", "O", "O", "O", "O", "O", "O", "O", "Nb", "Nb", "Nb", "Nb", "Nb", "Nb", "Nb", "Nb", "Nb", "Nb", "Nb", "K", "K", "K", "Na", "Na", "Na", "K", "K", "Na", "Na", "Na", "O", "O", "O", "O", "O", "O", "O", "O", "O", "O", "O", "O", "O", "O", "O", "O", "O", "O", "O", "O", "O", "O", "O", "O", "O", "O", "O", "O", "O", "O", "O", "O", "O", "O", "O", "O", "O", "O", "O", "Al", "Al", "Al", "Al", "Al", "Al", "Al", "Al", "Al", "Al", "Sc", "Sc", "Sc", "La", "La", "La", "La", "La", "La", "La", "La", "La", "La", "La", "La", "La"], "cell": [[5.463, 0.0, 0.0], [0.0, 5.463, 0.0], [-0.020702, 0.174246, 47.214021]], "positions": [[1.110132, 1.774909, 47.213523], [1.130834, 1.601019, 8.035334], [1.130834, 1.601375, 16.071166], [3.895136, 1.16398, 8.036279], [3.895136, 1.164336, 16.072111], [1.547161, 4.473622, 47.213574], [1.567864, 4.299732, 8.035385], [1.567864, 4.300088, 16.071217], [4.332166, 3.862693, 8.03633], [4.332166, 3.863049, 16.072162], [0.000522, 5.463089, 2.008958], [0.000522, 5.463445, 10.04479], [0.000522, 5.463801, 18.080622], [2.730887, 2.731589, 2.008958], [2.730887, 2.731945, 10.04479], [2.730887, 2.732301, 18.080622], [1.567864, 1.163801, 4.018363], [1.567864, 1.164157, 12.054195], [1.567864, 1.164513, 20.090027], [4.332166, 1.600841, 4.017418], [4.332166, 1.601197, 12.05325], [4.332166, 1.601553, 20.089082], [1.130834, 3.862515, 4.018415], [1.130834, 3.862871, 12.054247], [1.130834, 3.863227, 20.090079], [3.895136, 4.299554, 4.017469], [3.895136, 4.29991, 12.053301], [3.895136, 4.300266, 20.089133], [-0.000522, 5.463267, 6.026874], [-0.000522, 5.463623, 14.062706], [2.732113, 2.731767, 6.026874], [2.732113, 2.732123, 14.062706], [2.732113, 2.732479, 22.098538], [0.0, 0.0, -0.0], [0.0, 5.463356, 8.035832], [0.0, 5.463712, 16.071664], [2.7315, 2.731856, 8.035832], [2.7315, 2.732212, 16.071664], [0.0, 5.463178, 4.017916], [0.0, 5.463534, 12.053748], [0.0, 5.46389, 20.08958], [2.7315, 2.731678, 4.017916], [2.7315, 2.732034, 12.053748], [2.7315, 2.73239, 20.08958], [2.731384, 5.463089, 2.008958], [2.731384, 5.463445, 10.04479], [2.731384, 5.463801, 18.080622], [0.00061, 2.731589, 2.008958], [0.00061, 2.731945, 10.04479], [0.00061, 2.732301, 18.080622], [2.731616, 5.463267, 6.026874], [2.731616, 5.463623, 14.062706], [-0.00061, 2.731767, 6.026874], [-0.00061, 2.732123, 14.062706], [-0.00061, 2.732479, 22.098538], [1.441902, 1.291667, 23.809892], [1.435531, 1.34498, 31.537733], [1.429162, 1.398293, 39.265574], [4.186635, 1.461624, 24.113521], [4.180265, 1.514937, 31.841362], [4.173895, 1.56825, 39.569203], [4.188227, 1.447317, 0.083023], [1.273181, 4.02999, 23.947474], [1.26681, 4.083303, 31.675315], [1.26044, 4.136616, 39.403156], [4.017914, 4.199947, 24.251104], [4.011544, 4.25326, 31.978945], [4.005174, 4.306573, 39.706786], [4.019506, 4.18564, 0.220606], [0.220731, 0.138988, 25.933583], [0.214361, 0.192301, 33.661424], [0.207991, 0.245614, 41.389265], [2.51285, 2.658358, 25.861301], [2.50648, 2.711671, 33.589142], [2.50011, 2.764984, 41.316983], [1.047323, 1.594933, 28.103506], [1.040953, 1.648246, 35.831347], [1.034583, 1.701559, 43.559188], [3.90224, 1.08885, 27.799412], [3.89587, 1.142163, 35.527253], [3.8895, 1.195476, 43.255094], [1.551204, 4.456077, 27.989425], [1.544834, 4.50939, 35.717266], [1.538464, 4.562703, 43.445107], [4.406122, 3.949994, 27.685331], [4.399752, 4.003307, 35.413172], [4.393382, 4.05662, 43.141013], [5.239085, 5.352626, 22.127412], [5.232714, 5.405939, 29.855253], [5.226344, 5.459252, 37.583094], [5.219974, 5.512565, 45.310935], [2.940595, 2.886569, 29.927536], [2.934225, 2.939882, 37.655377], [2.927855, 2.993195, 45.383218], [-0.001592, 5.477307, 24.030498], [-0.007962, 5.53062, 31.758339], [-0.014332, 5.583933, 39.48618], [2.729908, 2.745807, 24.030498], [2.723538, 2.79912, 31.758339], [2.717168, 2.852433, 39.48618], [2.7315, 2.7315, 0.0], [-0.004778, 5.503963, 27.894418], [-0.011148, 5.557276, 35.622259], [-0.017518, 5.610589, 43.3501], [2.726722, 2.772463, 27.894418], [2.720352, 2.825776, 35.622259], [2.713982, 2.879089, 43.3501], [2.723636, 5.483307, 25.918638], [2.717265, 5.53662, 33.646479], [2.710896, 5.589933, 41.37432], [0.007438, 2.724171, 25.901659], [0.001068, 2.777484, 33.6295], [-0.005302, 2.830797, 41.357341], [2.73618, 5.471307, 22.142358], [2.72981, 5.52462, 29.870199], [2.72344, 5.577933, 37.59804], [2.71707, 0.168246, 45.325881], [5.446008, 2.820756, 29.887178], [5.439638, 2.874069, 37.615019], [5.433268, 2.927382, 45.34286]]}, "structure_after_relaxing_A": {"symbols": ["O", "O", "O", "O", "O", "O", "O", "O", "O", "O", "O", "O", "O", "O", "O", "O", "O", "O", "O", "O", "O", "O", "O", "O", "O", "O", "O", "O", "O", "O", "O", "O", "O", "Nb", "Nb", "Nb", "Nb", "Nb", "Nb", "Nb", "Nb", "Nb", "Nb", "Nb", "K", "K", "K", "Na", "Na", "Na", "K", "K", "Na", "Na", "Na", "O", "O", "O", "O", "O", "O", "O", "O", "O", "O", "O", "O", "O", "O", "O", "O", "O", "O", "O", "O", "O", "O", "O", "O", "O", "O", "O", "O", "O", "O", "O", "O", "O", "O", "O", "O", "O", "O", "O", "Al", "Al", "Al", "Al", "Al", "Al", "Al", "Al", "Al", "Al", "Sc", "Sc", "Sc", "La", "La", "La", "La", "La", "La", "La", "La", "La", "La", "La", "La", "La"], "cell": [[5.463, 0.0, 0.0], [0.0, 5.463, 0.0], [-0.020702, 0.174246, 47.214021]], "positions": [[1.441207, 1.505445, 47.044629], [1.130834, 1.601019, 8.035334], [1.143712, 1.573393, 16.082851], [3.895136, 1.16398, 8.036279], [3.882078, 1.14216, 16.087067], [1.338697, 4.204845, 47.041584], [1.567864, 4.299732, 8.035385], [1.552861, 4.27068, 16.056801], [4.332166, 3.862693, 8.03633], [4.343699, 3.835865, 16.091919], [0.09201, 5.390721, 2.033013], [0.000522, 5.463445, 10.04479], [0.022476, 5.424368, 18.092667], [2.622258, 2.747736, 2.000026], [2.730887, 2.731945, 10.04479], [2.666436, 2.755209, 18.098947], [1.571628, 1.115542, 4.026609], [1.567864, 1.164157, 12.054195], [1.668139, 1.116154, 20.247367], [4.30133, 1.545923, 3.955448], [4.332166, 1.601197, 12.05325], [4.422133, 1.706788, 19.972375], [1.08624, 3.819596, 4.089974], [1.130834, 3.862871, 12.054247], [1.11924, 3.876809, 20.175647], [3.904579, 4.260897, 3.97977], [3.895136, 4.29991, 12.053301], [3.781054, 4.455848, 20.152851], [-0.021049, 5.472248, 6.033621], [-0.000522, 5.463623, 14.062706], [2.757018, 2.719931, 6.044455], [2.732113, 2.732123, 14.062706], [2.885702, 2.75306, 22.063295], [-0.004497, 0.005316, 0.151441], [-0.0, 5.463356, 8.035832], [0.001619, 5.517578, 16.079097], [2.7315, 2.731856, 8.035832], [2.75738, 2.783856, 16.067839], [0.003066, 5.510759, 4.100808], [0.0, 5.463534, 12.053748], [0.016343, 5.433883, 20.127228], [2.68484, 2.782359, 3.919427], [2.7315, 2.732034, 12.053748], [2.809777, 2.712465, 20.107952], [2.753777, 5.498729, 1.962139], [2.731384, 5.463445, 10.04479], [2.72148, 5.487624, 18.075232], [-0.054005, 2.797685, 2.057507], [0.00061, 2.731945, 10.04479], [0.090983, 2.783524, 18.042697], [2.734879, 5.461066, 6.027103], [2.731616, 5.463623, 14.062706], [-0.044497, 2.753811, 6.049883], [-0.00061, 2.732123, 14.062706], [0.018542, 2.697873, 22.309582], [1.419722, 1.326898, 23.892853], [1.435531, 1.34498, 31.537733], [1.429561, 1.399178, 39.282264], [4.091657, 1.369424, 24.104914], [4.180265, 1.514937, 31.841362], [4.174142, 1.566957, 39.580222], [4.184625, 1.474547, 0.079271], [1.364905, 4.118581, 23.899344], [1.26681, 4.083303, 31.675315], [1.261249, 4.137754, 39.389749], [4.060315, 4.163352, 24.13713], [4.011544, 4.25326, 31.978945], [4.006715, 4.308415, 39.694087], [4.041254, 4.135254, 0.029571], [0.190164, 0.089512, 25.918559], [0.214361, 0.192301, 33.661424], [0.210161, 0.207908, 41.381178], [2.53986, 2.737505, 25.838341], [2.50648, 2.711671, 33.589142], [2.505362, 2.801534, 41.3123], [1.041288, 1.594607, 28.049874], [1.040953, 1.648246, 35.831347], [1.023935, 1.72389, 43.49803], [3.891151, 1.071263, 27.788562], [3.89587, 1.142163, 35.527253], [3.887121, 1.1884, 43.207763], [1.559899, 4.459906, 28.0011], [1.544834, 4.50939, 35.717266], [1.557688, 4.580523, 43.465616], [4.426275, 3.924584, 27.681201], [4.399752, 4.003307, 35.413172], [4.414154, 4.050647, 43.181881], [5.334477, 5.517581, 22.061769], [5.234591, 5.414072, 29.849618], [5.226344, 5.459252, 37.583094], [5.261186, 5.601872, 45.260463], [2.939356, 2.876414, 29.920211], [2.934225, 2.939882, 37.655377], [2.920472, 2.880615, 45.377453], [0.019888, 5.4865, 24.027445], [-0.007962, 5.53062, 31.758339], [-0.014361, 5.579137, 39.477725], [2.719945, 2.731346, 23.986304], [2.723538, 2.79912, 31.758339], [2.718233, 2.859074, 39.482586], [2.74833, 2.741412, 0.085623], [-0.006906, 5.493757, 27.879176], [-0.011148, 5.557276, 35.622259], [-0.006632, 5.62059, 43.307273], [2.729998, 2.769215, 27.875452], [2.720352, 2.825776, 35.622259], [2.720159, 2.880797, 43.34944], [2.725403, 5.461215, 25.92485], [2.717265, 5.53662, 33.646479], [2.709454, 5.593003, 41.353434], [0.006012, 2.722328, 25.814906], [0.001068, 2.777484, 33.6295], [-0.003116, 2.834817, 41.35083], [2.751201, 5.443623, 22.347035], [2.732049, 5.52372, 29.867684], [2.72344, 5.577933, 37.59804], [2.727193, 0.189957, 45.307105], [5.45101, 2.817338, 29.858149], [5.439638, 2.874069, 37.615019], [5.436689, 2.930801, 45.329198]]}}, "run_times": ["r²SCAN relaxation of a strained layer in the DFT code, 4 runs (20 atoms): 47 to 108 s each on 16 vCPUs (Intel Xeon).", "r²SCAN bands and permittivity of a strained layer in the DFT code, 2 runs (20 atoms): 79 to 83 s each on 16 vCPUs (AMD EPYC, Intel Xeon).", "r²SCAN, HSE06, dielectric-dependent hybrid and spin–orbit levels of a strained layer in the DFT code, 2 runs (20 atoms): 101 to 108 s each on 16 vCPUs (AMD EPYC).", "r²SCAN relaxation of the superlattice (120 atoms): 274 s on 16 vCPUs (Intel Xeon)."]}